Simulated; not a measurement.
{"formula": "K2AgPbF8", "space_group": "P-1", "property": "refractive index and optical absorption", "method": {"name": "r²SCAN by independent particles, moved to HSE06's gap, without excitons, local fields, phonons or spin–orbit coupling", "program": "dft", "known_error": "We have no test on magnets, and in our tests on 54 other crystals with direct gaps over 1.2 eV, it missed the refractive index measured below the gap by 3% on average."}, "notes": ["In a magnet one shift for all transitions is crude, and those within an ion's own shell, which colour many such crystals, are missing. If p, d or f levels of Pb form a band edge, spin–orbit coupling mixes them, which can brighten a weak or forbidden transition, though not one that parity forbids, and can shrink the spread between polarisations.", "The onsets share the error of HSE06's gap. We have no test on such magnets, and in our tests on 44 magnetic insulators of 3d metals HSE06 missed the measured gap by 0.7 eV on average.", "The remaining notes are on the crystal's structure and ground state.", "r²SCAN can choose the wrong magnetic order, or give one to a crystal that really has none."], "caution": "Some of these results are doubtful; see the notes after them.", "values": {"refractive_index_at_long_wavelengths": 1.52, "electronic_permittivity": 2.31, "refractive_index_at_589_nm": 1.54, "refractive_index_at_589_nm_by_polarisation": {"at 45° from b": 1.46, "at 20° from c": 1.56, "at 47° from b": 1.61}, "birefringence_at_long_wavelengths": 0.131, "birefringence_at_589_nm": 0.15, "abbe_number": 29, "onset_of_direct_absorption_at_1_per_μm_eV": 3.68, "onset_above_band_gap_eV": 0.9, "onset_of_direct_absorption_at_10_per_μm_eV": 5.0, "direct_absorption_at_589_nm_per_μm": 0, "efficiency_of_an_ideal_solar_cell_0.5_μm_thick_by_direct_absorption_percent": 0.2}, "structure": {"cell": {"a": 4.732, "b": 5.899, "c": 7.649, "alpha": 85.43, "beta": 88.66, "gamma": 85.14}, "sites": [["K", "2i", 0.4336, 0.4971, 0.7495], ["Ag", "1a", 0, 0, 0], ["Pb", "1b", 0, 0, 0.5], ["F", "2i", 0.1093, 0.2698, 0.3299], ["F", "2i", 0.1177, 0.1393, 0.7359], ["F", "2i", 0.324, 0.7581, -0.0007], ["F", "2i", 0.3745, 0.802, 0.4728]], "relaxed_in": "r²SCAN", "starting_structure": "a calculated one from the Alexandria database"}, "ground_state": {"method": "r²SCAN", "program": "dft", "energy_above_hull_meV_per_atom": 49, "magnetic_order": "ferromagnetic", "kind_of_order_is_decided_in_this_method": false}, "notes_on_the_results": {"notes": ["Every transition is moved up by 1.70 eV, which makes the least direct gap 3.59 eV, as in HSE06. The band gap in HSE06 is 2.78 eV, and without a phonon or the flip of a spin nothing is absorbed between the two.", "The transition across r²SCAN's least direct gap, at Γ, is forbidden or nearly so: its Kane energy 2|p|²/m is under 0.01 eV. The first transition at that point whose mean Kane energy is 1 eV or more lies 2.59 eV higher.", "Some polarisation reaches 1 per μm at 3.63 eV, but from 3.79 to 4.03 eV none does, and only at 5.01 eV do they all. The first polarisation lies nearly perpendicular to the bc plane and the last at 23° from c, 69° apart. In between, the strongest absorption falls back to 0.00 per μm, at 3.96 eV.", "Up to 11 eV, the mean ε₂, smoothed by 0.1 eV, has peaks of 0.42 at 4.3 eV, 2.0 at 5.2 eV, 1.7 at 6.3 eV and 2.4 at 8.8 eV.", "Sunlight (AM1.5G) offers 3.3 mA/cm² above the band gap of 2.78 eV, of which a film 500 nm thick on a mirror, with no reflection at its front, absorbs 0.1 by direct transitions. With only the radiative loss of a perfect absorber with that gap, a film's efficiency would be 0.2%.", "A weaker band lies below the main absorption, and the onset at 1 per μm may be either's.", "The remaining notes are on the crystal's structure and ground state.", "The magnetic order is undecided, since the lowest states are too close to rank with confidence.", "The gap depends on the order: in r²SCAN and on the same k-points, another state, with opposed spins and no net moment, has a gap that is 0.12 eV wider.", "Without a U, the gap in r²SCAN of a compound with moments on an open d shell can be several times too narrow."]}, "run_times": {"this_property": ["HSE06 single point with band energies (12 atoms, 36 k-points, bands at 5 k-points, spin-polarised): 51 s on 16 vCPUs (Intel Xeon).", "r²SCAN single point with independent-particle optics (12 atoms, 192 k-points, 97 bands, k·p interpolation between the k-points, spin-polarised): 57 s on 16 vCPUs (Intel Xeon).", "r²SCAN single point with independent-particle optics (12 atoms, 192 k-points, 1 k-point for the optics, 19 empty bands, spin-polarised): 49 s on 16 vCPUs (Intel Xeon).", "Together these used 42 vCPU-minutes."]}}